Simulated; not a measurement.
{"formula": "Cs4Au6Se5", "space_group": "P31m", "property": "orbital make-up of the electronic states", "method": {"name": "r²SCAN+rVV10, with Löwdin's projections of the states", "program": "our DFT code", "known_error": "In our tests on 61 crystals, our DFT code and VASP agreed within 0.05 eV on a centre and 1 point on a share nine times in ten, but another choice of orbitals often changes a share by 10 to 60% of itself, and typically moves a centre by 0.1 eV, or by 0.3 for an early metal's d and 0.7 for a metal's p."}, "notes": ["Our DFT code projects the states on free atoms' orbitals, made orthogonal by Löwdin's method, and our own script averages over energy, so counts and shares are approximate.", "A shell's centre is the mean energy of the middle 80% of its filled states, over all its element's atoms, and its marks are the means around their 10% and 90% points. Its count includes its share of the bonds, so a formally empty shell has one too.", "Energies are from the valence-band top, and states are counted down to −12 eV, or −17 for Cs 5p and Se 4p. A shell may have gaps between its marks, so its centre is a mean and needn't be a level. Weight in a distant band can pull a mark far out, and the centre too.", "The shares of the highest filled and the lowest empty state are means over any states that are degenerate with them. Those within 0.3 eV can differ, since a flatter band nearby can outweigh that state.", "The empty d shell of Cs isn't projected on, so the other atoms' shares take in part of that weight.", "These states are calculated without spin–orbit coupling, which would split Au 5d, Cs 5p and Se 4p.", "The remaining notes are on the crystal's structure and ground state.", "The gap in r²SCAN+rVV10 is typically 20 to 30% too narrow, by our tests.", "With spin–orbit coupling a gap in r²SCAN+rVV10 is usually too narrow, so it needn't be nearer the real one than the gap without."], "caution": "Some of these results are doubtful; see the notes after them.", "values": {"filled_shells": {"Cs 5p": {"electrons_per_atom": 6.0, "centre_eV": -8.19, "lower_mark_eV": -8.3, "upper_mark_eV": -7.8}, "Au 5d": {"electrons_per_atom": 9.6, "centre_eV": -3.01, "lower_mark_eV": -4.6, "upper_mark_eV": -1.7}, "Se 4p": {"electrons_per_atom": 4.8, "centre_eV": -2.3, "lower_mark_eV": -5.3, "upper_mark_eV": -0.2}}, "shares_within_0.3_eV_of_the_valence_band_top_percent": {"Se 4p": 72, "Au 5d": 21, "the rest": 7}, "shares_within_0.3_eV_of_the_conduction_band_bottom_percent": {"Se 4p": 6, "Au 5d": 1, "the rest": 93}, "shares_of_the_highest_filled_state_percent": {"Se 4p": 76, "Au 5d": 20, "the rest": 5}, "shares_of_the_lowest_empty_state_percent": {"Se 4p": 6, "Au 5d": 1, "the rest": 94}}, "structure": {"cell": {"a": 10.563, "c": 5.198}, "sites": [["Cs", "1a", 0, 0, 0], ["Cs", "3c", 0.398, 0, 0.3135], ["Au", "6d", 0.1684, 0.7147, 0.7819], ["Se", "2b", "1/3", "2/3", 1.036], ["Se", "3c", 0.7498, 0, 0.5139]], "relaxed_in": "r²SCAN+rVV10", "starting_structure": "a calculated one, made by putting other elements into a structure from the Materials Project or the Crystallography Open Database and relaxing it with the learned potential PET-OMat"}, "ground_state": {"method": "r²SCAN+rVV10", "program": "our DFT code", "energy_above_hull_meV_per_atom": 3, "magnetic_order": "none"}, "notes_on_the_results": {"notes": ["The highest energy at which Cs 5p holds most of the states is −7.92 eV, and the next band begins 2.30 eV above that.", "The rest of the states lies in shells that aren't named, such as most elements' outer s, or in no orbital, as between the atoms. At the conduction-band bottom it is so large that the named shells are a poor description. Most metals' empty p shells aren't projected on, so their neighbours' counts and shares take in part of that weight."]}, "run_times": {"this_property": ["Our DFT code, r²SCAN+rVV10 single point with density of states (15 atoms, 45 k-points, 396-point k-mesh for the density of states): 1.8 min on 16 vCPUs (Intel Xeon)."]}}